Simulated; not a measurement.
{"formula": "Na2UO4", "space_group": "Pbam", "property": "lattice thermal conductivity", "of": {"temperature_K": 600}, "method": {"name": "the phonons' Boltzmann equation with three-phonon, four-phonon and isotope scattering, and wave-like tunnelling between branches, on forces from r²SCAN", "program": "The DFT code, phono3py 4.13 and FourPhonon 1.3, with our own scripts for the force constants", "known_error": "In our tests near 300 K, some in PBEsol, crystals that were too anharmonic for this method or had imaginary modes came out at 0.3 to 4 times the measured value."}, "notes": ["The crystal is taken as perfectly ordered, and any mixing of its elements on one kind of site, as in a solid solution, would usually lower the conductivity, and greatly if their masses differ widely.", "An element's sites are numbered in the order in which the structure lists them.", "Wavevectors q are in the reciprocal axes of the conventional cell.", "The vibrations are calculated without spin–orbit coupling, which can shift them with such heavy atoms.", "The remaining notes are on the crystal's structure and ground state.", "Where empty 5f levels set the gap, that in r²SCAN can be far narrower than a hybrid functional's, and we haven't tested it against measurement.", "With spin–orbit coupling a gap in r²SCAN is usually too narrow, so it needn't be nearer the real one than the gap without."], "caution": "Some of these results are doubtful; see the notes after them.", "structure": {"cell": {"a": 5.686, "b": 9.694, "c": 3.51}, "sites": [["Na", "4g", 0.0582, 0.3158, 0], ["U", "2b", 0, 0, 0.5], ["O", "4g", 0.211, 0.0543, 0], ["O", "4h", 0.1459, 0.8216, 0.5]], "relaxed_in": "r²SCAN", "starting_structure": "a calculated one from the Materials Project"}, "values": {"conductivity_W_per_m_K": null}, "ground_state": {"method": "r²SCAN", "program": "dft", "energy_above_hull_meV_per_atom": 0, "magnetic_order": "none"}, "notes_on_the_results": {"notes": ["The conductivity isn't settled, since at 600 K the calculated widths of its phonons are on average 8.8% of their frequencies, and we trust this perturbation theory only up to 8%. Without four-phonon scattering, whose calculated rates are unsure once they are so high, the mean width would be 5.7%. The fitted force constants give no imaginary phonon.", "The solution itself came to 2.12 W/(m K), as a mean over directions. That and the figures below may be far off, and count as no values. In our tests, crystals that were too anharmonic mostly came out at 0.4 to 0.9 times their measured conductivities, but CuI at 4 times. The force constants were fitted to the forces in 100 randomly displaced supercells, with Born charges found by perturbation theory with r²SCAN.", "By direction, the solution came to 1.21 W/(m K) along a, 1.40 along b and 3.74 along c.", "The heat capacity is 2.84 MJ/(m³ K). In displacements as large as classical thermal motion's, the cubic forces are 23% of the harmonic ones. The strongest bonds set that figure, which says little of a loosely held atom. Over all the modes, most of which carry little heat, the phonons' widths are on average 8.8% of their frequencies, and would be 5.7% without four-phonon scattering. Four-phonon collisions make 25% of the scattering of those that carry the heat.", "Half of the heat is carried by phonons below 87 cm⁻¹, and nine tenths below 491, in a spectrum that reaches 792 and whose widest gap runs from 618 to 663. Half is carried by free paths of over 5.2 nm, in modes that hold 2.1% of the heat capacity. Half is carried by phonons that are faster than 2.9 km/s, and half by those that live longer than 1.6 ps. These medians follow whichever modes still carry the heat, so more scattering can raise them. Those figures are of the mean over directions. In the worst one, half of the heat is carried by modes that hold 0.45% of the heat capacity, and the carriers' velocities have a median component that way of 1.9 km/s, and their lifetimes a median of 2.9 ps. In the best, those are 1.3%, 3.6 km/s and 1.5 ps.", "By frequency, in steps of 100 cm⁻¹ from zero, the shares of the heat are 53, 22, 5, 4, 7 and 4%, with 5% above 600. By branch, counted from the lowest at each wavevector, the first 6 carry 9, 11, 16, 9, 12 and 10%, and the other 36 together 32%.", "These are the 8 modes with the largest shares of the heat on this mesh of 585 wavevectors, each with its number of equivalent wavevectors, its frequency, speed and lifetime, and their joint share: branch 3 at q = (1/9, 0, 1/13), ×4, 52 cm⁻¹, 6.2 km/s, 4.8 ps, 2.6%; branch 3 at q = (0, 0, 1/13), ×2, 49 cm⁻¹, 6.5 km/s, 5.8 ps, 2.1%; branch 3 at q = (1/9, 0, 0), ×2, 27 cm⁻¹, 4.0 km/s, 17 ps, 2.0%; branch 4 at q = (1/9, 1/5, 1/13), ×8, 58 cm⁻¹, 5.2 km/s, 2.6 ps, 1.7%; branch 3 at q = (1/9, 1/5, 0), ×4, 36 cm⁻¹, 3.5 km/s, 7.3 ps, 1.2%; branch 5 at q = (1/9, 2/5, 1/13), ×8, 69 cm⁻¹, 4.9 km/s, 2.4 ps, 1.2%; branch 4 at q = (0, 1/5, 1/13), ×4, 56 cm⁻¹, 5.0 km/s, 3.0 ps, 1.1%; branch 2 at q = (1/9, 0, 1/13), ×4, 28 cm⁻¹, 3.2 km/s, 7.7 ps, 1.1%. The modes nearest Γ also stand for the longer waves that the mesh misses, so their shares, and those of the lowest frequencies, depend on the mesh. The four-phonon rates are sampled at random, so the lifetime and share of a mode that is scattered mostly that way can be far off.", "It would be 34% higher without four-phonon scattering, the same with one isotope of each element, and 1% lower by relaxation times, which treat every collision as resisting the flow. Tunnelling between modes gives 19% of it, or 0.41 W/(m K), which is left out of the shares of the heat above. Our own correction for the longest sound waves, which phono3py's mesh samples poorly, gives 6% of the conductivity. In grains of 100 nm, whose walls scatter every phonon, it is 1.96 W/(m K), or 92% as much. That includes 0.41 W/(m K) of tunnelling, which was calculated again with the walls' scattering added to the modes' widths. Of the heat in those grains, tunnelling aside, half is carried below 100 cm⁻¹ and nine tenths below 498, and the lowest three branches carry 33%. With tunnelling, the conductivity within such a grain is 1.08 W/(m K) along a, 1.32 along b and 3.49 along c. Tunnelling isn't calculated again for the mean values without four-phonon scattering and with one isotope of each element, but is held at 0.41 W/(m K).", "By the fitted force constants, the lowest optical mode at Γ is 57 cm⁻¹, moving the atoms mostly along a, with 79% of its kinetic energy on U and 17% on O (13% on O1); and the lowest mode of the waves that double the cell, at q = (0, 1/2, 0), is 36 cm⁻¹, moving the atoms mostly along a, with 69% of its kinetic energy on U, 19% on O (10% on O1) and 11% on Na. Under 40 cm⁻¹ the fit can be off by tens of cm⁻¹, and can hide a weak instability. A mode can be low because its atoms are heavy, so these shares needn't show which atom is held most loosely.", "At 600 K its phonons are strongly damped. Heat then also shifts their frequencies, which is left out, and can change the value by a third or more.", "A separate calculation of its harmonic spectrum, by frozen waves, found no imaginary mode at its own wavevectors."]}, "run_times": {"this_property": ["Drawing of randomly displaced supercells: 2 s on 4 vCPUs (AMD EPYC).", "r²SCAN single point, 30 runs: from 18 s (56 atoms, 4 k-points) to 25 s (42 atoms, 2×2×2 k-mesh) on 4 vCPUs (AMD EPYC), summing to 11 min.", "r²SCAN single point, 74 runs: from 8 s (70 atoms, 4 k-points) to 21 s (70 atoms, 8 k-points) on 16 vCPUs (AMD EPYC), summing to 15 min.", "r²SCAN DFPT permittivity and Born charges with their ground state (14 atoms, 80 k-points, 320-point k-mesh for the field's response in a reduced basis, 840-point k-mesh for the sum of the electric susceptibility): 11 min on 4 vCPUs (Intel Xeon Platinum 8259CL).", "phono3py and FourPhonon, phonon Boltzmann transport with three-phonon scattering and randomly sampled four-phonon processes, after a fit of force constants to given forces (14 atoms, 585 three-phonon q-points): 3.2 min on 16 vCPUs (AMD EPYC).", "Together these used 6.2 vCPU-hours."]}}